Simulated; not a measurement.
{"material": "amorphous Ga₃₀As₅S₆₅", "family": "infrared chalcogenide glasses", "design": {"base": "S", "second": "As", "second_percent": 5, "third": "Ga", "third_percent": 30, "fourth": null, "fourth_percent": 0}, "nominal_atomic_percent": {"As": 5.0, "Ga": 30.0, "S": 65.0}, "method": "One cell of this glass. A learned potential (a NEP) made a melt of about 100 atoms at 1400 K. The DFT code then cooled it on r²SCAN+rVV10's own forces, from 1200 to 300 K at 14 K/ps under 0.3 GPa, at Γ, with large-core PAW datasets, a cutoff of 300 eV, a smearing of 0.15 eV, steps of 7 fs and a loose convergence of the electrons. It then relaxed the atoms and the volume at 0 K, with its usual datasets. One cell's values scatter about the glass's. The load was chosen to bring six trial glasses near their measured densities when a learned potential cooled them. So fast a quench leaves more disorder than a real glass has, and the composition may really crystallise or unmix. The DFT code calculated the cells in r²SCAN+rVV10 at Γ, without spin. A cell counts as relaxed if no force is over 0.15 eV/Å. A learned potential proposes how the ions follow a strain or a field, and directions in which it slides are pinned. That can leave one cell's modulus a fifth too high. The moduli are Voigt's averages, an upper bound. Neighbours are counted within 0.4 Å of the sum of their covalent radii but not across four-membered rings, and their means are over the atoms. The mean bond length averages each kind of bond's median. The formation energy is from the elements' crystals, in the same build and at the same cutoff but on their own k-meshes, with no correction. The electrons' responses are plain r²SCAN's. ε∞ and the Born charges are by perturbation theory, on a shifted 2×2×2 mesh. The spectrum is the DFT code's, of independent electrons on a 2×2×2 mesh, with the empty bands raised by HSE06's shift. Tauc's line is fitted where α is 100,000 to 400,000 per cm. The index is at 1550 nm, from that spectrum alone. The index leaves out the defects' absorption, below the Tauc gap or under 0.25 eV in r²SCAN. From that cut up to the foot of the range of Tauc's fit, or to 0.2 eV above the cut if that is higher, ε₂ is capped by a curve of Tauc's form, (1 − cut/E)², which is scaled to meet the spectrum there, so that ε₂ falls to zero with no step. That shape is a choice. The cut, and the share of ε₂ that the cap keeps, are the whole glass's. A nearly gapless cell's index can be a fifth from the others'. In plain r²SCAN this cell's gap is 1.87 eV at Γ, but 1.75 eV on the spectrum's mesh, so a gap at Γ overstates its band gap.", "check_against_measurements": "None of these values has been checked against measurements.", "atoms_in_the_cell": {"As": 5, "Ga": 29, "S": 63}, "density_g_per_cm3": 2.969, "youngs_modulus_gpa": null, "mean_coordination": 2.948, "mean_bond_length_angstrom": 2.28, "formation_energy_ev_per_atom": -0.506, "static_dielectric_constant": 8.589, "refractive_index": 2.164, "tauc_gap_ev": 2.421, "bulk_modulus_gpa": null, "shear_modulus_gpa": null, "electronic_dielectric_constant": 4.949, "hse06_gap_between_levels_at_gamma_ev": 2.543, "failures": [], "structure_relaxed_by_dft": {"cubic_cell_side_angstrom": 13.517, "positions_angstrom": {"As": [[1.207, 5.609, 12.568], [7.739, 10.753, 0.268], [8.028, 3.473, 4.864], [4.145, 10.328, 8.079], [12.853, 10.148, 6.195]], "Ga": [[6.707, 13.322, 12.047], [2.154, 2.806, 4.711], [1.548, 12.679, 13.255], [11.196, 6.326, 9.011], [1.708, 7.883, 7.958], [10.003, 0.505, 12.787], [13.515, 5.589, 6.218], [13.388, 10.549, 3.073], [12.077, 10.663, 12.873], [9.883, 7.792, 12.148], [7.219, 6.335, 12.406], [12.508, 13.062, 10.182], [12.501, 13.478, 1.836], [1.22, 10.506, 10.252], [4.004, 6.839, 13.318], [13.434, 4.418, 3.384], [9.64, 0.372, 4.267], [7.467, 9.241, 6.162], [2.644, 6.478, 4.952], [3.272, 7.856, 10.664], [1.79, 2.241, 11.085], [10.882, 2.624, 2.422], [9.869, 10.046, 4.497], [6.733, 11.9, 3.405], [7.944, 12.189, 6.728], [8.426, 6.397, 5.011], [8.08, 6.637, 9.117], [3.237, 4.38, 2.119], [10.297, 4.399, 10.946]], "S": [[5.825, 5.804, 0.751], [0.539, 1.183, 8.2], [13.035, 11.215, 9.051], [0.977, 3.472, 12.853], [3.898, 0.331, 3.431], [10.811, 12.185, 11.612], [9.773, 2.13, 11.03], [1.169, 13.249, 1.845], [4.12, 8.85, 12.452], [0.456, 0.475, 11.721], [6.029, 10.586, 1.72], [3.372, 11.205, 9.981], [11.572, 4.708, 2.247], [6.646, 11.1, 11.889], [12.049, 1.223, 8.764], [8.72, 2.13, 2.985], [3.968, 1.626, 10.994], [1.728, 9.62, 2.157], [0.841, 10.607, 12.552], [3.041, 0.813, 5.274], [9.373, 5.525, 12.72], [6.386, 10.059, 8.685], [7.241, 7.103, 6.959], [1.021, 8.164, 10.105], [7.007, 0.988, 10.148], [3.145, 9.836, 3.642], [7.134, 11.963, 8.82], [8.051, 0.263, 0.29], [3.762, 12.387, 13.011], [6.211, 11.109, 5.514], [2.08, 5.791, 7.168], [5.961, 0.553, 3.443], [1.444, 9.335, 6.306], [7.738, 2.617, 11.138], [9.416, 4.783, 8.836], [4.041, 8.057, 8.477], [8.012, 8.324, 13.365], [3.753, 4.513, 4.396], [1.399, 2.893, 8.958], [11.851, 8.445, 12.855], [9.097, 11.887, 3.263], [0.001, 11.872, 4.906], [9.005, 0.57, 6.378], [1.48, 2.953, 2.474], [8.264, 8.47, 4.005], [12.025, 7.013, 7.075], [4.501, 0.787, 12.817], [5.053, 3.853, 0.817], [13.487, 3.4, 5.518], [11.838, 0.989, 3.813], [9.751, 8.082, 9.826], [12.34, 5.209, 10.574], [7.081, 5.131, 3.719], [9.436, 10.349, 6.738], [11.749, 11.323, 1.556], [4.035, 8.015, 4.034], [9.824, 4.701, 5.493], [6.306, 6.203, 10.412], [11.908, 9.049, 4.249], [2.279, 6.275, 1.19], [11.612, 1.559, 0.454], [3.248, 5.609, 11.399], [0.501, 6.532, 4.108]]}}, "notes_on_the_results": {"why_null": "Values of youngs_modulus_gpa, bulk_modulus_gpa and shear_modulus_gpa that aren't known to be sound are left out."}, "run_times": ["melt and quench on a learned NEP in LAMMPS, and an anneal on PET-MAD-S 1.6, of which only 4 hot melts are used here, 6 runs (97 to 103 atoms): 1,010 to 1,397 s each on 4 vCPUs (AMD EPYC).", "r²SCAN+rVV10 dynamics in the DFT code, for one of a quench's four stages, 16 runs (97 to 103 atoms): 270 to 423 s each on one H100.", "r²SCAN+rVV10 relaxation, 4 runs (97 to 103 atoms): 37 to 59 s each on 8 vCPUs (AMD EPYC).", "r²SCAN optical spectrum and HSE06 levels in the DFT code, 4 runs (97 to 103 atoms): 55 to 203 s each on 16 vCPUs (AMD EPYC, Intel Xeon).", "r²SCAN+rVV10 elastic constants in the DFT code, with the ions' moves proposed by the learned potential PET-MAD-S 1.6, 4 runs (97 to 103 atoms): 141 to 182 s each on 16 vCPUs (AMD EPYC).", "r²SCAN response to a field in the DFT code, 4 runs (97 to 103 atoms): 15 to 16 s each on one H100.", "r²SCAN+rVV10 force constants in the DFT code, along moves proposed by the learned potential PET-MAD-S 1.6, 4 runs (97 to 103 atoms): 113 to 383 s each on 16 vCPUs (AMD EPYC, Intel Xeon)."]}